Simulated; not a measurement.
{"formula": "Na2HfSe2S", "space_group": "C2/m", "property": "refractive index and optical absorption", "method": {"name": "r²SCAN by independent particles, moved to HSE06's gap, without excitons, local fields, phonons or spin–orbit coupling", "program": "dft", "known_error": "In our tests on 54 crystals with direct gaps over 1.2 eV, it missed the refractive index measured below the gap by 3% on average, while Abbe numbers were about a quarter too high, and absorption near the edge was often only half the measured."}, "notes": ["The onsets share the error of HSE06's gap. In our tests on 150 semiconductors to which it gave 1 to 4 eV, HSE06 missed the measured gap by 0.3 eV on average, and was up to about 1 eV too narrow in ionic ones.", "Coordinates of k are in the reciprocal axes of the conventional cell.", "The remaining notes are on the crystal's structure and ground state.", "The gap in r²SCAN is typically 20 to 30% too narrow, by our tests."], "caution": "Some of these results are doubtful; see the notes after them.", "values": {"refractive_index_at_long_wavelengths": 2.45, "electronic_permittivity": 6.01, "refractive_index_at_589_nm": 2.67, "refractive_index_at_589_nm_by_polarisation": {"nearly perpendicular to the ab plane": 2.53, "along b": 2.71, "at 8° from a": 2.78}, "birefringence_at_long_wavelengths": 0.16, "birefringence_at_589_nm": 0.247, "abbe_number": null, "onset_of_direct_absorption_at_1_per_μm_eV": 2.93, "onset_above_band_gap_eV": 0.44, "onset_of_direct_absorption_at_10_per_μm_eV": 3.05, "direct_absorption_at_589_nm_per_μm": 0, "efficiency_of_an_ideal_solar_cell_0.5_μm_thick_by_direct_absorption_percent": 5.0}, "structure": {"cell": {"a": 6.858, "b": 11.75, "c": 7.118, "beta": 108.7}, "sites": [["Na", "2a", 0, 0, 0], ["Na", "2d", 0, 0.5, 0.5], ["Na", "4g", 0, 0.3479, 0], ["Hf", "4h", 0, 0.1619, 0.5], ["Se", "8j", 0.2441, 0.1807, 0.2729], ["S", "4i", 0.206, 0, 0.7144]], "relaxed_in": "r²SCAN", "starting_structure": "a calculated one from the Open Quantum Materials Database"}, "ground_state": {"method": "r²SCAN", "program": "dft", "energy_above_hull_meV_per_atom": 4, "magnetic_order": "none"}, "notes_on_the_results": {"notes": ["Every transition is moved up by 0.47 eV, which makes the least direct gap 2.49 eV, as in HSE06. That is also its band gap, to within 0.02 eV.", "The transition across r²SCAN's least direct gap, at the zone-boundary point k = (0, 1, 0), is forbidden or nearly so: its Kane energy 2|p|²/m is under 0.01 eV. The first transition at that point whose mean Kane energy is 1 eV or more lies 0.43 eV higher.", "Direct absorption that is under 1 per μm, but can still matter in a thick piece, begins at the least direct gap of 2.49 eV.", "Some polarisation reaches 1 per μm at 2.90 eV, and at 2.99 eV all of them do, a spread of 0.08 eV. The first polarisation lies at 30° from c and the last along b, 90° apart.", "Up to 9 eV, the mean ε₂, smoothed by 0.1 eV, has peaks of 8.4 at 4.0 eV, 7.4 at 6.2 eV and 6.3 at 8.3 eV.", "The mean index rises by 0.2337 from 656 to 486 nm, for an Abbe number of 7.2, which doesn't count, since the crystal absorbs at or near those wavelengths.", "Sunlight (AM1.5G) offers 6.4 mA/cm² above the band gap of 2.48 eV, of which a film 500 nm thick on a mirror, with no reflection at its front, absorbs 2.5. With only the radiative loss of a perfect absorber with that gap, a film's efficiency would be 5.0%.", "Spin–orbit coupling, which is left out, narrows the least direct gap by 0.05 eV, and may move the onsets by as much."]}, "run_times": {"this_property": ["HSE06 single point with band energies (12 atoms, 36 k-points, bands at 5 k-points): 24 s on 16 vCPUs (AMD EPYC).", "r²SCAN single point with independent-particle optics (12 atoms, 63 k-points, 143 bands, k·p interpolation between the k-points): 2.3 min on 4 vCPUs (Intel Xeon).", "r²SCAN single point with independent-particle optics (12 atoms, 63 k-points, 1 k-point for the optics, 31 empty bands): 37 s on 4 vCPUs (Intel Xeon).", "Together these used 18 vCPU-minutes."]}}